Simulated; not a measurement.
{"formula": "CeCu2Si2", "space_group": "I4/mmm", "property": "Bader charges", "method": {"name": "r²SCAN, with Bader's analysis of the density", "program": "our DFT code", "known_error": "In our tests on over 100 crystals, our DFT code's and VASP's mean charges of an element differed by 0.01 e in the median, and by about 0.3 e at most, in perchlorates, where our DFT code's match a calculation with all the electrons."}, "notes": ["A Bader charge is not an oxidation state: in a salt it's usually smaller, and in an alloy it also counts how the atoms share the space.", "Our own script averages the atoms' charges, and gives any maximum of the density on a bond between two like atoms of a non-metal or metalloid to those atoms.", "Electrons between the atoms, as in an electride, count as an atom's unless the density has a maximum there.", "The remaining notes are on the crystal's structure and ground state.", "r²SCAN leaves the 4f electron of trivalent Ce at the Fermi level, which can make an insulator a metal. A partly filled 4f shell has several states in r²SCAN, and a calculation can end in one that is up to 0.1 eV per atom above the lowest.", "r²SCAN can give a metal moments that are too large, or that the real one lacks, and can choose the wrong order."], "structure": {"cell": {"a": 4.065, "c": 9.925}, "sites": [["Ce", "2a", 0, 0, 0], ["Cu", "4d", 0, 0.5, 0.25], ["Si", "4e", 0, 0, 0.3789]], "relaxed_in": "r²SCAN", "starting_structure": "a measured one from the Crystallography Open Database"}, "values": {"mean_charges_e": {"Ce": 1.49, "Cu": -0.28, "Si": -0.47}, "mean_basin_volumes_Å3": {"Ce": 19.5, "Cu": 13.9, "Si": 17.3}}, "ground_state": {"method": "r²SCAN", "program": "our DFT code", "energy_above_hull_meV_per_atom": 0, "magnetic_order": "antiferromagnetic"}, "run_times": {"this_property": ["Our DFT code, r²SCAN single point with Bader charges (10 atoms, 576 k-points, spin-polarised): 2.5 min on 16 vCPUs (AMD EPYC)."]}}